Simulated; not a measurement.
{"formula": "Hf2VAl", "space_group": "P4/mmm", "property": "optical response and colour of a metal", "method": {"name": "r²SCAN", "program": "dft", "known_error": "In our tests on 21 metals, its reflectance near 633 nm missed the measured one by 4 percentage points in the median, but by 19 to 28 in copper, TiN and AuAl₂, and in an earlier test by 38 in VN."}, "notes": ["The spectrum is that of independent particles, without local fields or spin–orbit coupling. The free electrons' damping isn't calculated, but taken as 0.1 eV. The transitions between bands are smeared by 0.1 eV, and their lifetimes, which would smooth peaks and dips, are left out.", "A reflectance is a flat surface's at normal incidence, and the colour is that of its mirror reflection in daylight. They and ε are means over polarisations. The film is free-standing and has that mean ε, and the sunlight is AM1.5G. The sphere is far smaller than the wavelength, and a value for a range is a mean over photon energy.", "These are the figures of the magnetic order that is given, and can change much with that order. The plasma energy and colour can be far off if the moments are false.", "The lowest plasmon is taken as the first energy at which ε₁ rises through zero with an ε₂ under 2, or under 5 if that zero is sharp. The strongest peak of energy loss can lie far higher. Over 8 eV ε₁ often grazes zero, so the plasmon can be many eV wide, and another zero could have counted. Its energy hasn't been tested against measurement.", "The remaining notes are on the crystal's structure and ground state.", "r²SCAN can give a metal moments that are too large, or that the real one lacks, and can choose the wrong order."], "structure": {"cell": {"a": 3.378, "c": 6.508}, "sites": [["Hf", "2g", 0, 0, 0.2425], ["V", "1c", 0.5, 0.5, 0], ["Al", "1d", 0.5, 0.5, 0.5]], "relaxed_in": "r²SCAN", "starting_structure": "a calculated one from the Alexandria database"}, "values": {"unscreened_plasma_energy_of_free_electrons_eV": 3.23, "least_unscreened_plasma_energy_over_polarisations_eV": 2.87, "polarisation_of_plasmon_and_onset": "across c", "lowest_plasmon_eV": 16.97, "interband_onset_eV": null, "reflectance_percent": {"450 nm": 55, "550 nm": 52, "633 nm": 51, "650 nm": 51}, "permittivity_at_633_nm": {"ε1": 10, "ε2": 23}, "interband_ε2": {"0.5 eV": 36, "0.75 eV": 31, "1 eV": 22, "1.25 eV": 21, "1.5 eV": 23, "2 eV": 22, "3 eV": 23, "5 eV": 8.7}, "colour_CIELAB": {"L*": 77, "a*": 0, "b*": -2, "C*": 2}, "sunlight_absorbed_by_an_opaque_piece_percent": 47, "daylight_through_a_10_nm_film_percent": 18, "width_of_hyperbolic_range_eV": 0.0, "absorption_of_a_small_sphere_in_water_um2_per_um3": {"400 to 700 nm": 9.4, "700 to 1350 nm": 4.3}, "mean_interband_ε2_from_800_to_2500_nm": 26}, "ground_state": {"method": "r²SCAN", "program": "dft", "energy_above_hull_meV_per_atom": 25, "magnetic_order": "ferromagnetic"}, "notes_on_the_results": {"notes": ["The free electrons' plasma energy is 3.23 eV (3.4 across c and 2.9 along c). The plasmon is given for light polarised across c, where the crystal conducts best. That polarisation's ε₁ first rises through zero at 0.74 eV, but with an ε₂ of 34 that is too damped to count as a plasmon. The lowest zero that is sharp, or has little loss, is the plasmon at 16.97 eV.", "Up to 8 eV, the mean ε₂ of the transitions between bands has a local peak of 25 at 2.6 eV. For light polarised across c, the ε₂ of the transitions between bands is already over 1 at 0.3 eV, the lowest energy that is looked at, so no onset is given. A clear window, in which it stays under 1 just above the plasmon, is looked for only where the plasmon lies under 5 eV.", "At 633 nm, depending on the polarisation, it reflects 52% across c and 50% along c, a contrast of 3 points by the unrounded values.", "The absorption of a small sphere of it in water has no strong, clear peak between 0.5 and 5 eV, but rises to 61 μm² per μm³ by 5 eV. The sphere's plasmon needs ε₁ near −3.5 and a small ε₂.", "From 0.43 eV to 0.74 eV, ε₁ is negative for one polarisation and positive for another, and that is the widest of several such stretches. But to count as hyperbolic it has to be larger in size than ε₂ in both, and no such range is 0.05 eV wide. Within that stretch it comes nearest at 0.49 eV, where ε is −16 + 52i across c and 10 + 31i along c."]}, "run_times": {"this_property": ["r²SCAN single point with independent-particle optics (4 atoms, 2,904 k-points, 726-point k-mesh for the optics, 74 bands, k·p interpolation between the k-points, spin-polarised): 2.3 min on 4 vCPUs (Intel Xeon)."]}}